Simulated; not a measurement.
{"formula": "YMnGa2", "space_group": "Cmcm", "property": "electric field gradients and quadrupole couplings", "method": {"name": "r²SCAN", "program": "dft", "known_error": "In our tests on 74 crystals, none a known magnet or with a U, 83 quadrupole couplings lay typically 10% from the measured ones, but small ones can be far off, and in four salts with nearly degenerate d orbitals Fe's Mössbauer splittings were mostly 1.6 to 3 times too large."}, "notes": ["The gradients are for atoms at rest. Vzz is the tensor's principal value of largest size. A coupling is the size of eQVzz/h, for the isotope's tabulated quadrupole moment Q (Stone, IAEA, INDC(NDS)-0833, 2021).", "The gradients are those of the magnetic state, whose order, uneven filling of the orbitals or slight distortion can give a site a gradient or an asymmetry that the structure's symmetry forbids. Where it makes a site's atoms differ, the largest is given. An NQR line leaves out the hyperfine field of that order, which would split it.", "The remaining notes are on the crystal's structure and ground state.", "A non-collinear magnetic order, of which none was calculated, may be lower.", "r²SCAN can give a metal moments that are too large, or that the real one lacks, and can choose the wrong order."], "caution": "Some of these results are doubtful; see the notes after them.", "values": {"sites": {"Y": {"Vzz_1e21_V_per_m2": -0.68, "asymmetry": 0.41}, "Mn": {"Vzz_1e21_V_per_m2": 1.71, "asymmetry": 0.97, "isotope": "55Mn", "quadrupole_coupling_size_MHz": 13.6, "highest_NQR_line_MHz": 3.61}, "Ga": {"Vzz_1e21_V_per_m2": 5.69, "asymmetry": 0.25, "Vzz_axis": "along b", "isotope": "69Ga", "quadrupole_coupling_size_MHz": 23.5, "highest_NQR_line_MHz": 11.9}}}, "structure": {"cell": {"a": 4.354, "b": 10.611, "c": 6.494}, "sites": [["Y", "4c", 0, 0.0776, 0.25], ["Mn", "4c", 0, 0.7925, 0.25], ["Ga", "8f", 0, 0.3741, 0.0564]], "relaxed_in": "r²SCAN", "starting_structure": "a calculated one from the Alexandria database"}, "ground_state": {"method": "r²SCAN", "program": "dft", "energy_above_hull_meV_per_atom": 34, "magnetic_order": "ferromagnetic"}, "notes_on_the_results": {"notes": ["By Löwdin's projections, Ga's p orbital along the axis of Vzz holds 0.77 electrons, and the two across it 0.90 each on average. These counts move charge from anions to cations, so they compare only between sites with like neighbours, and to about 0.03 electron. In our tests an imbalance of under 0.2 electron followed the gradient poorly.", "At Y and Mn, a coarser mesh of k-points may change the gradient by up to a quarter, or by 0.04 × 10²¹ V/m² where it is small.", "Where the asymmetry is near 1, Vzz's sign and axis say little."]}, "run_times": {"this_property": ["r²SCAN single point with electric field gradients, 2 runs (8 atoms, spin-polarised): 40 s (1,344 k-points) and 69 s (2,688 k-points) on 16 vCPUs (AMD EPYC).", "r²SCAN single point (8 atoms, 600 k-points, spin-polarised): 23 s on 16 vCPUs (AMD EPYC).", "Together these used 35 vCPU-minutes."]}}